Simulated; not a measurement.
{"formula": "Ta3AlC2", "space_group": "P6_3/mmc", "property": "surface energy and work function", "of": {"face": "(1 0 -1 0)", "termination": "C (out of TaC), with Ta (out of TaC) at 0.89 Å and TaAl at 1.78 Å beneath it as cut"}, "method": {"name": "r²SCAN on a slab", "program": "dft", "known_error": "In our r²SCAN tests, work functions were 0.2 eV too low on average and up to 0.7 (37 faces of 16 crystals), and five elements' mean surface energies within 21% of measurement; compounds' are untested."}, "notes": ["The surface stress is rough: in our test on one face of a metal, it went from 0.8 to 1.9 N/m with the mesh and the thickness.", "The cut isn't flat, but goes round some atoms.", "The cut breaks 27.0 Ta–Ta (3.09 to 3.13 Å), 20.2 Ta–C (2.19 to 2.21 Å), 6.7 Al–Al (3.09 Å) and 6.7 Ta–Al (2.85 Å) bonds per nm², for the two new faces together.", "The slab is bare and stoichiometric. A learned potential (PET-OMat) chose its cut and starting positions, from which r²SCAN relaxed it. A reconstruction may have been missed, and no other thickness was tried.", "The values leave out spin–orbit coupling."], "values": {"surface_energy_J_per_m2": 3.03, "work_function_eV": 5.02, "tensile_surface_stress_averaged_over_directions_N_per_m": 1.2, "outer_atoms_move_out_from_slab_middle_A": {"C": -0.17}}, "structure": {"cell": {"a": 3.087, "c": 19.203}, "sites": [["Ta", "2a", 0, 0, 0], ["Ta", "4f", "1/3", "2/3", 0.1342], ["Al", "2b", 0, 0, 0.25], ["C", "4f", "1/3", "2/3", 0.5682]], "relaxed_in": "r²SCAN", "starting_structure": "a measured one from the Crystallography Open Database", "slab": {"atoms": 48, "thickness_A": 10.7, "surface_cell": {"a": 3.09, "b": 19.2, "gamma": 90.0}}}, "ground_state": {"method": "r²SCAN", "program": "dft", "energy_above_hull_meV_per_atom": 0, "magnetic_order": "none"}, "notes_on_the_results": {"notes": ["Another cut of this face gives 2.81 J/m²."]}, "run_times": {"this_property": ["The learned potential PET-OMat, screening and relaxations of candidate slabs, 4 runs: from 44 s (at most 112 atoms, 1 face) to 3.1 min (at most 112 atoms, 13 faces) on 16 vCPUs (AMD EPYC), summing to 6.4 min.", "r²SCAN relaxation in a fixed cell, 4 runs (cell with vacuum): from 15 s (12 atoms, 144 k-points, 4 steps) to 13 min (48 atoms, 24 k-points, 6 steps) on 16 vCPUs, summing to 30 min.", "r²SCAN single point, 2 runs (12 atoms): 22 s (1,296 k-points) and 28 s (324 k-points, cell with vacuum) on 4 vCPUs (Intel Xeon).", "r²SCAN single point, 5 runs: from 20 s (12 atoms, 1,350 k-points) to 2.3 min (48 atoms, 54 k-points, cell with vacuum) on 16 vCPUs (AMD EPYC), summing to 6.2 min.", "Together these used 11 vCPU-hours.", "These runs were for 4 cuts of its faces together."]}}